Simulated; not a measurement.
{"formula": "K2MgPt2O6", "space_group": "C2/m", "property": "refractive index and optical absorption", "method": {"name": "r²SCAN by independent particles, moved to HSE06's gap, without excitons, local fields, phonons or spin–orbit coupling", "program": "dft", "known_error": "In our tests on 54 crystals with direct gaps over 1.2 eV, it missed the refractive index measured below the gap by 3% on average, while Abbe numbers were about a quarter too high, and absorption near the edge was often only half the measured."}, "notes": ["If p, d or f levels of Pt form a band edge, spin–orbit coupling mixes them, which can brighten a weak or forbidden transition, though not one that parity forbids.", "If this gap lies between the filled and the empty d levels of Pt, excitations within that shell can absorb light far below it.", "The onsets share the error of HSE06's gap. We have no test on such crystals, and in our tests on nine compounds of Pd, Pt or Ir without moments, none an oxide, fluoride or chloride, HSE06 missed the measured gap by 0.3 eV on average, either way.", "Coordinates of k are in the reciprocal axes of the conventional cell.", "The remaining notes are on the crystal's structure and ground state.", "In our tests on compounds of Rh, Ir, Pd, Pt or Au with oxygen or a halogen, the gap in r²SCAN was typically 30 to 50% narrower than HSE06's, which may itself be too wide.", "With spin–orbit coupling a gap in r²SCAN is usually too narrow, so it needn't be nearer the real one than the gap without."], "caution": "Some of these results are doubtful; see the notes after them.", "values": {"refractive_index_at_long_wavelengths": 2.08, "electronic_permittivity": 4.34, "refractive_index_at_589_nm": 2.15, "refractive_index_at_589_nm_by_polarisation": {"perpendicular to the ab plane": 1.96, "along a": 2.24, "along b": 2.25}, "birefringence_at_long_wavelengths": 0.248, "birefringence_at_589_nm": 0.287, "abbe_number": 21, "onset_of_direct_absorption_at_1_per_μm_eV": 3.97, "onset_above_band_gap_eV": 0.23, "onset_of_direct_absorption_at_10_per_μm_eV": 4.12, "direct_absorption_at_589_nm_per_μm": 0, "efficiency_of_an_ideal_solar_cell_0.5_μm_thick_by_direct_absorption_percent": 0.0}, "structure": {"cell": {"a": 5.352, "b": 9.354, "c": 6.301, "beta": 106.42}, "sites": [["K", "4g", 0, 0.1653, 0], ["Mg", "2c", 0, 0, 0.5], ["Pt", "4h", 0, 0.334, 0.5], ["O", "4i", 0.2845, 0, 0.3319], ["O", "8j", 0.2246, 0.1709, 0.6674]], "relaxed_in": "r²SCAN", "starting_structure": "a guess, made by putting other elements into another crystal's structure, and relaxing or resizing it with learned potentials"}, "ground_state": {"method": "r²SCAN", "program": "dft", "energy_above_hull_meV_per_atom": 0, "magnetic_order": "none"}, "notes_on_the_results": {"notes": ["Every transition is moved up by 1.32 eV, which makes the least direct gap 3.95 eV, as in HSE06. The band gap in HSE06 is 3.73 eV, and without phonons nothing is absorbed between the two.", "The transition across r²SCAN's least direct gap, at a point near k = (0.1, 0.99, 0.16), is weak: its Kane energy 2|p|²/m is 0.19 eV, as a mean over polarisations. The first transition at that point whose mean Kane energy is 1 eV or more lies 1.74 eV higher.", "The polarisations' onsets lie close together: their spread, from where one reaches 1 per μm to where all do, is 0.07 eV.", "Up to 11 eV, the mean ε₂, smoothed by 0.1 eV, has peaks of 3.0 at 4.5 eV, 8.7 at 7.1 eV, 3.9 at 8.5 eV and 2.5 at 9.3 eV.", "Spin–orbit coupling, which is left out, narrows the least direct gap by 0.10 eV, and may move the onsets by as much."]}, "run_times": {"this_property": ["HSE06 single point with band energies (11 atoms, 80 k-points, bands at 7 k-points): 19 s on 16 vCPUs (AMD EPYC).", "r²SCAN single point with independent-particle optics (11 atoms, 108 k-points, 94 bands, k·p interpolation between the k-points): 59 s on 4 vCPUs (AMD EPYC).", "r²SCAN single point with independent-particle optics (11 atoms, 108 k-points, 1 k-point for the optics, 28 empty bands): 15 s on 4 vCPUs (AMD EPYC).", "Together these used 10 vCPU-minutes."]}}